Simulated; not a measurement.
{"formula": "Rb3WCl2F6", "space_group": "P-3m1", "property": "electric field gradients and quadrupole couplings", "method": {"name": "r²SCAN+U (U = 3 eV on W)", "program": "dft", "known_error": "In our tests on 74 crystals, none a known magnet or with a U, 83 quadrupole couplings lay typically 10% from the measured ones, but small ones can be far off, and in four salts with nearly degenerate d orbitals Fe's Mössbauer splittings were mostly 1.6 to 3 times too large."}, "notes": ["The gradients are for atoms at rest. Vzz is the tensor's principal value of largest size. A coupling is the size of eQVzz/h, for the isotope's tabulated quadrupole moment Q (Stone, IAEA, INDC(NDS)-0833, 2021).", "Spin–orbit coupling is left out, which can move the gradients at and beside W. In our tests it moved some heavy elements' by next to nothing, and Bi's in Bi₂Se₃ by over half.", "We haven't compared a gradient at W with measurement, so the known error doesn't cover it.", "The gradients are those of the magnetic state, whose order, uneven filling of the orbitals or slight distortion can give a site a gradient or an asymmetry that the structure's symmetry forbids. Where it makes a site's atoms differ, the largest is given. An NQR line leaves out the hyperfine field of that order, which would split it.", "The remaining notes are on the crystal's structure and ground state.", "The gap in r²SCAN+U may be too narrow, but a U on Mo or W can also open a gap in a crystal that is really a metal.", "The magnetic orders were compared without spin–orbit coupling, which is strong on W, and can change which is lowest.", "r²SCAN+U can choose the wrong magnetic order, or give one to a crystal that really has none.", "A U can give moments to a compound with one d electron that really has none, as it does the metal SrVO₃, and VO₂, whose ions really pair."], "caution": "The crystal's structure or ground state is in some doubt; see the notes after the results.", "values": {"sites": {"Rb": {"Vzz_1e21_V_per_m2": 3.34, "asymmetry": 0.38, "isotope": "87Rb", "quadrupole_coupling_size_MHz": 10.8, "highest_NQR_line_MHz": 5.53}, "W": {"Vzz_1e21_V_per_m2": -27.6, "asymmetry": 0.01}, "Cl": {"Vzz_1e21_V_per_m2": 1.42, "asymmetry": 0.0, "Vzz_axis": "along c", "isotope": "35Cl", "quadrupole_coupling_size_MHz": 2.81, "highest_NQR_line_MHz": 1.41}, "F": {"Vzz_1e21_V_per_m2": 7.83, "asymmetry": 0.63}}}, "structure": {"cell": {"a": 8.333, "c": 4.442}, "sites": [["Rb", "3e", 0.5, 0, 0], ["W", "1b", 0, 0, 0.5], ["Cl", "2d", "1/3", "2/3", 0.4871], ["F", "6i", 0.1114, 0.8886, 0.73]], "relaxed_in": "r²SCAN+U (U = 3 eV on W)", "starting_structure": "a calculated one from the Alexandria database"}, "ground_state": {"method": "r²SCAN+U", "program": "dft", "energy_above_hull_meV_per_atom": 26, "magnetic_order": "antiferromagnetic"}, "notes_on_the_results": {"notes": ["By Löwdin's projections, Cl's p orbital along the axis of Vzz holds 1.93 electrons, and the two across it 1.95 each on average. These counts move charge from anions to cations, so they compare only between sites with like neighbours, and to about 0.03 electron. In our tests an imbalance of under 0.2 electron followed the gradient poorly.", "The remaining notes are on the crystal's structure and ground state.", "The crystal's relaxation began in space group C2/m with 12 atoms in the primitive cell, and ended within 0.03 Å of the higher symmetry of space group P-3m1.", "The electrons with a U may settle in several states, and this is the lowest that a search found in this cell."]}, "run_times": {"this_property": ["r²SCAN+U single point with electric field gradients (24 atoms, 72 k-points, spin-polarised): 22 s on 16 vCPUs (Intel Xeon).", "r²SCAN+U single point (24 atoms, 72 k-points, spin-polarised): 52 s on 16 vCPUs (Intel Xeon).", "Together these used 20 vCPU-minutes."]}}